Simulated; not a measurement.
{"formula": "TiCo", "space_group": "Pm-3m", "property": "relaxed structure and ground state", "method": {"name": "r²SCANh", "program": "dft", "in_general": "The crystal is relaxed with density functional theory in a plane-wave PAW code, using r²SCANh, a hybrid of r²SCAN with a tenth of exact exchange, with spin. DFT starts from a learned potential's guess (PET-MAD or PET-OMat) where that lies near the starting structure, and from the starting structure too where the guess goes far. A few collinear magnetic orders are tried wherever a moment survives, and the relaxation keeps the starting symmetry unless such an order lowers it. All this is at 0 K, for perfectly ordered crystals, without zero-point energy, spin–orbit coupling, a Hubbard U or long-range dispersion forces. Here r²SCAN relaxes each crystal first and searches its magnetic orders. r²SCANh then relaxes it again on a coarser k-mesh, and its energy is corrected to the usual mesh by the change that r²SCAN shows between the two. That leaves an error of about 2 meV per atom in an insulator, and up to 20 in a metal. Where both functionals give a crystal no moments and a gap of over 0.15 eV, and r²SCAN shows that the coarser mesh displaces its structure, that is corrected in the same way.", "caveats": ["In a magnetic alloy or element, r²SCANh has several states of the d orbitals, and one of lower symmetry may lie below this one. In our tests in HSE06 one did in four of eight such metals, by 0.04 to 0.21 eV per atom. Opposed spins can themselves lower the symmetry and reach such a state, so the difference between the two orders may be off by as much.", "The hcp Co that was compared keeps the crystal's symmetry. In our tests in HSE06, a state of its d orbitals with lower symmetry lay up to 0.11 eV per atom below that, though still above fcc Co."]}, "notes": ["In a magnetic alloy or element, r²SCANh has several states of the d orbitals, and one of lower symmetry may lie below this one. In our tests in HSE06 one did in four of eight such metals, by 0.04 to 0.21 eV per atom. Opposed spins can themselves lower the symmetry and reach such a state, so the difference between the two orders may be off by as much.", "r²SCANh began from r²SCAN's result, and ran on a coarser k-mesh. Its energy is corrected to the usual mesh by the change that r²SCAN shows between the two, which in a metal leaves it uncertain by 5 to 20 meV per atom.", "The hcp Co that was compared keeps the crystal's symmetry. In our tests in HSE06, a state of its d orbitals with lower symmetry lay up to 0.11 eV per atom below that, though still above fcc Co."], "values": {"volume_Å3_per_atom": 13.55, "density_g_per_cm3": 6.54, "formation_energy_eV_per_atom": -0.436, "band_gap_eV": 0.0, "magnetic_order": "ferromagnetic", "net_spin_moment_μB_per_formula_unit": 0.88, "largest_atomic_spin_moment_μB": 1.68}, "structure": {"cell": {"a": 3.004}, "sites": [["Ti", "1a", 0, 0, 0], ["Co", "1b", 0.5, 0.5, 0.5]], "relaxed_in": "r²SCANh", "starting_structure": "a calculated one from the Materials Project", "before_relaxation": {"space_group": "Pm-3m", "cell": {"a": 2.986}, "sites": [["Ti", "1a", 0, 0, 0], ["Co", "1b", 0.5, 0.5, 0.5]]}}, "notes_on_the_results": {"notes": ["Relaxed TiCo: space group Pm-3m, 2 atoms in the primitive cell, 13.55 Å³ per atom, 6.54 g/cm³", "Neighbours: Ti has 8 Co at 2.60 Å and 6 Ti at 3.00 Å. Co has 8 Ti at 2.60 Å and 6 Co at 3.00 Å.", "Formation energy: −0.436 eV per atom, from ω-Ti (space group P6/mmm, ferrimagnetic in the lowest state that our search found in r²SCANh, unlike the real metal; r²SCANh puts this form 41 meV per atom lower than hcp Ti) and ferromagnetic fcc Co (space group Fm-3m; r²SCANh puts this form 136 meV per atom lower than hcp Co).", "Magnetism: ferromagnetic, with a net moment of 0.88 μB per formula unit (μ₀M = 0.380 T). The moments within atomic spheres, whose radii are about 0.4 of each atom's shortest bond and so grow with it, are Ti −0.45, Co 1.68 μB. The opposed moments on Ti are too small to count in the order's name, and over 0.5 μB they would make it ferrimagnetic. r²SCAN searched the magnetic orders from seven collinear starts, and its best with opposed spins was then relaxed in r²SCANh too. In r²SCANh that lies 127 meV per Co above parallel spins, give or take 40 on these k-meshes. In r²SCAN itself, the best order with opposed spins lies 84 meV per Co above parallel spins.", "r²SCAN had relaxed the crystal to 13.34 Å³ per atom.", "Band gap (r²SCANh): none, so it is a metal."]}, "run_times": {"this_calculation": ["r²SCAN single point, 12 runs: from 4 s (2 atoms, 500 k-points, spin-polarised) to 30 s (4 atoms, 3,872 k-points, spin-polarised) on 4 vCPUs, summing to 2.6 min.", "r²SCAN single point (8 atoms, 2,048 k-points, spin-polarised): 12 s on 16 vCPUs (AMD EPYC).", "r²SCAN relaxation, 4 runs (spin-polarised): from 9 s (2 atoms, 8,192 k-points, 4 steps) to 23 s (4 atoms, 810 k-points, 6 steps) on 4 vCPUs, summing to 52 s.", "r²SCAN relaxation, 2 runs (spin-polarised): 10 s (8 atoms, 392 k-points, 6 steps) and 20 s (4 atoms, 3,872 k-points, 5 steps) on 16 vCPUs.", "r²SCANh single point, 6 runs (spin-polarised): from 1.9 min (2 atoms, 2,048 k-points) to 12 min (4 atoms, 1,024 k-points) on 16 vCPUs, summing to 26 min.", "r²SCANh relaxation, 2 runs (spin-polarised, 4 steps): 5.2 min (2 atoms, 2,048 k-points) and 16 min (4 atoms, 1,024 k-points) on 16 vCPUs (Intel Xeon).", "Together these used 13 vCPU-hours."]}}